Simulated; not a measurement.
{"formula": "BaInIO6", "space_group": "P312", "property": "orbital make-up of the electronic states", "method": {"name": "r²SCAN, with Löwdin's projections of the states", "program": "our DFT code", "known_error": "In our tests on 61 crystals, our DFT code and VASP agreed within 0.05 eV on a centre and 1 point on a share nine times in ten, but another choice of orbitals often changes a share by 10 to 60% of itself, and typically moves a centre by 0.1 eV, or by 0.3 for an early metal's d and 0.7 for a metal's p."}, "notes": ["Our DFT code projects the states on free atoms' orbitals, made orthogonal by Löwdin's method, and our own script averages over energy, so counts and shares are approximate.", "A shell's centre is the mean energy of the middle 80% of its filled states, over all its element's atoms, and its marks are the means around their 10% and 90% points. Its count includes its share of the bonds, so a formally empty shell has one too.", "What a shell has below the lowest energy that is counted, as in the 2s bands of N, O and F, is left out, so its count can be short.", "Energies are from the valence-band top, and states are counted down to −12 eV, or −17 for Ba 5p and In 5s. A shell may have gaps between its marks, so its centre is a mean and needn't be a level. Weight in a distant band can pull a mark far out, and the centre too.", "The shares of the highest filled and the lowest empty state are means over any states that are degenerate with them. Those within 0.3 eV can differ, since a flatter band nearby can outweigh that state.", "The empty d shell of Ba is projected on for the shares, and not for the counts.", "The d shell of Ba is wide enough to take in part of the neighbours' states, so its weight in the filled states can be too high.", "These states are calculated without spin–orbit coupling, which would split Ba 5p, I 5p and In 5p.", "The remaining notes are on the crystal's structure and ground state.", "The gap in r²SCAN is typically 20 to 30% too narrow, by our tests."], "caution": "Some of these results are doubtful; see the notes after them.", "structure": {"cell": {"a": 5.441, "c": 5.679}, "sites": [["Ba", "1a", 0, 0, 0], ["In", "1d", "1/3", "2/3", 0.5], ["I", "1f", "2/3", "1/3", 0.5], ["O", "6l", 0.397, 0.0377, 0.6928]], "relaxed_in": "r²SCAN", "starting_structure": "a calculated one from the Alexandria database"}, "values": {"filled_shells": {"Ba 5p": {"electrons_per_atom": 5.9, "centre_eV": -9.98, "lower_mark_eV": -10.5, "upper_mark_eV": -8.7}, "In 5s": {"electrons_per_atom": 0.5, "centre_eV": -4.77, "lower_mark_eV": -8.0, "upper_mark_eV": -3.8}, "In 5p": {"electrons_per_atom": 0.7, "centre_eV": -3.21, "lower_mark_eV": -7.0, "upper_mark_eV": -1.4}, "I 5p": {"electrons_per_atom": 1.4, "centre_eV": -5.57, "lower_mark_eV": -5.9, "upper_mark_eV": -5.1}, "O 2p": {"electrons_per_atom": 5.0, "centre_eV": -2.0, "lower_mark_eV": -5.5, "upper_mark_eV": -0.2}}, "shares_within_0.3_eV_of_the_valence_band_top_percent": {"O 2p": 96, "Ba 5d": 1, "the rest": 3}, "shares_within_0.3_eV_of_the_conduction_band_bottom_percent": {"O 2p": 38, "In 5s": 8, "Ba 5d": 1, "the rest": 52}, "shares_of_the_highest_filled_state_percent": {"O 2p": 97, "the rest": 3}, "shares_of_the_lowest_empty_state_percent": {"O 2p": 34, "In 5s": 9, "Ba 5d": 1, "the rest": 57}}, "ground_state": {"method": "r²SCAN", "program": "our DFT code", "energy_above_hull_meV_per_atom": 0, "magnetic_order": "none"}, "notes_on_the_results": {"notes": ["The highest energy at which Ba 5p holds most of the states is −9.18 eV, and the next band begins 3.25 eV above that.", "The rest of the states lies in shells that aren't named, such as most elements' outer s, or in no orbital, as between the atoms. At the conduction-band bottom it is so large that the named shells are a poor description. Most metals' empty p shells aren't projected on, so their neighbours' counts and shares take in part of that weight."]}, "run_times": {"this_property": ["Our DFT code, r²SCAN single point with density of states, 2 runs (9 atoms, 180 k-points, 1,440-point k-mesh for the density of states): 17 to 25 s each on 16 vCPUs (Intel Xeon).", "Of these, the runs added for the analysis of the shells (methods run: r²SCAN) used 6.7 vCPU-minutes.", "Of these, the runs added for the analysis of the band edges (methods run: r²SCAN) used 4.5 vCPU-minutes.", "A calculation may also rest on runs that weren't added for it."]}}